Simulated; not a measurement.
{"series": "Planar faults in diamond-cubic C", "what_changes": "the fault or slip", "about": "These values are gathered from the members' own records, and the series may have further members that aren't given here. A pair of members is compared in the methods that have both. The methods disagree on it if two put it in opposite orders, each by more than any stated margin, and it's otherwise too close to tell if one is within that margin. Signs are counted likewise. A percentage is null where the mean size is within the margin. Agreement between methods doesn't show that they're right.", "quantities": [{"quantity": "the fault's energy, in mJ/m²", "methods_and_checks": ["r²SCAN relaxed a member in our DFT code, with plane waves and PAW, and any other functional is a single point on that structure, scaled to its own volume but for HSE06 and TASK. Against measured intrinsic, I2 and single Shockley faults in 20 semiconductors, the median error was 10% (6 mJ/m²) in r²SCAN, 11% in HSE06, 18% in PBEsol and 29% in LDA. r²SCAN missed by a factor of 1.7 to 4.6 in ZnO, where it was low, and in GaN, InN, BeO, ZnS and ZnSe, where it was high. Other stackings' energies weren't checked."], "members": [{"member": "coherent twin boundary on (1 1 1)", "r2SCAN": 122.0, "HSE06": 134.0, "PBEsol": 98.2, "LDA": 108.0}, {"member": "extrinsic stacking fault on (1 1 1)", "r2SCAN": 251.0, "HSE06": 273.0, "PBEsol": 203.0, "LDA": 222.0}, {"member": "inclusion of four hexagonally stacked layers on (1 1 1)", "r2SCAN": 637.0, "HSE06": 671.0, "PBEsol": 548.0, "LDA": 587.0}, {"member": "intrinsic stacking fault on (1 1 1)", "r2SCAN": 296.0, "HSE06": 315.0, "PBEsol": 250.0, "LDA": 269.0}, {"member": "twin lamella three spacings thick on (1 1 1)", "r2SCAN": 245.0, "HSE06": 269.0, "PBEsol": 197.0, "LDA": 216.0, "r2SCAN in VASP": 234.0}], "agreement": {"margin": 2.0, "all methods": {"on_each_member's_sign": {"agree": 5, "disagree": 0}, "on_each_pair's_order": {"agree": 10, "disagree": 0}}, "HSE06 against r2SCAN": {"on_each_member's_sign": {"agree": 5, "disagree": 0}, "on_each_pair's_order": {"agree": 10, "disagree": 0}, "mean_difference": 22.2, "mean_absolute_difference_as_percent_of_the_mean_size": 7.2, "mean_absolute_difference_in_changes_between_members_as_percent_of_their_mean_size": 4.5}, "PBEsol against r2SCAN": {"on_each_member's_sign": {"agree": 5, "disagree": 0}, "on_each_pair's_order": {"agree": 10, "disagree": 0}, "mean_difference": -51.0, "mean_absolute_difference_as_percent_of_the_mean_size": 16.4, "mean_absolute_difference_in_changes_between_members_as_percent_of_their_mean_size": 12.2}, "LDA against r2SCAN": {"on_each_member's_sign": {"agree": 5, "disagree": 0}, "on_each_pair's_order": {"agree": 10, "disagree": 0}, "mean_difference": -29.8, "mean_absolute_difference_as_percent_of_the_mean_size": 9.6, "mean_absolute_difference_in_changes_between_members_as_percent_of_their_mean_size": 6.8}}}, {"quantity": "the narrowing of the gap in the repeated cell, in eV", "methods_and_checks": ["Repeating the fault confines an edge that it doesn't bind, which lessens a narrowing or makes it negative. A lone fault has no such part. r²SCAN relaxed a member in our DFT code, with plane waves and PAW, and any other functional is a single point on that structure, scaled to its own volume but for HSE06 and TASK. Against 12 measured falls of an exciton's energy at stacking faults, HSE06's narrowing had a median error of 23% (0.03 eV). It was within 15% for six of seven faults in 4H-SiC and 78% too large for the (4,1) fault, and 31 to 52% too small in GaN, ZnO and GaAs. Other boundaries' levels weren't checked. Cells half as long again moved five narrowings by 0.02 eV (14%) on average, and more than doubled 3C-SiC's, which is polar."], "members": [{"member": "coherent twin boundary on (1 1 1)", "HSE06": -0.032, "r2SCAN": -0.031, "TASK": -0.034}, {"member": "extrinsic stacking fault on (1 1 1)", "HSE06": 0.001, "r2SCAN": 0.002, "TASK": 0.001}, {"member": "inclusion of four hexagonally stacked layers on (1 1 1)", "HSE06": 0.075, "r2SCAN": 0.075, "TASK": 0.078}, {"member": "intrinsic stacking fault on (1 1 1)", "HSE06": 0.011, "r2SCAN": 0.012, "TASK": 0.011}, {"member": "twin lamella three spacings thick on (1 1 1)", "HSE06": -0.007, "r2SCAN": -0.007, "TASK": -0.008}], "agreement": {"margin": 0.01, "all methods": {"on_each_member's_sign": {"agree": 3, "disagree": 0, "too_close_to_tell": 2}, "on_each_pair's_order": {"agree": 8, "disagree": 0, "too_close_to_tell": 2}}, "r2SCAN against HSE06": {"on_each_member's_sign": {"agree": 3, "disagree": 0, "too_close_to_tell": 2}, "on_each_pair's_order": {"agree": 8, "disagree": 0, "too_close_to_tell": 2}, "mean_difference": 0.0006, "mean_absolute_difference_as_percent_of_the_mean_size": 2.4, "mean_absolute_difference_in_changes_between_members_as_percent_of_their_mean_size": 1.3}, "TASK against HSE06": {"on_each_member's_sign": {"agree": 3, "disagree": 0, "too_close_to_tell": 2}, "on_each_pair's_order": {"agree": 8, "disagree": 0, "too_close_to_tell": 2}, "mean_difference": 0.0, "mean_absolute_difference_as_percent_of_the_mean_size": 4.8, "mean_absolute_difference_in_changes_between_members_as_percent_of_their_mean_size": 4.7}}}]}